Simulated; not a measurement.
{"formula": "Li4GaOsO6", "space_group": "C2", "property": "Bader charges", "method": {"name": "r²SCAN, with Bader's analysis of the density", "program": "our DFT code", "known_error": "In our tests on over 100 crystals, our DFT code's and VASP's mean charges of an element differed by 0.01 e in the median, and by about 0.3 e at most, in perchlorates, where our DFT code's match a calculation with all the electrons."}, "notes": ["A Bader charge is not an oxidation state: in a salt it's usually smaller, and in an alloy it also counts how the atoms share the space.", "Our own script averages the atoms' charges, and gives any maximum of the density on a bond between two like atoms of a non-metal or metalloid to those atoms.", "The values leave out spin–orbit coupling.", "The remaining notes are on the crystal's structure and ground state.", "With spin–orbit coupling a gap in r²SCAN is usually too narrow, so it needn't be nearer the real one than the gap without.", "The magnetic orders were compared without spin–orbit coupling, which is strong on Os, and can change which is lowest.", "r²SCAN can choose the wrong magnetic order, or give one to a crystal that really has none."], "caution": "The crystal's structure or ground state is in some doubt; see the notes after the results.", "structure": {"cell": {"a": 5.098, "b": 8.804, "c": 5.08, "beta": 109.82}, "sites": [["Li", "2a", 0, 0, 0], ["Li", "2a", 0, 0.3196, 0], ["Li", "2a", 0, 0.6618, 0], ["Li", "2b", 0, 0.16, 0.5], ["Ga", "2b", 0, 0.8272, 0.5], ["Os", "2b", 0, 0.493, 0.5], ["O", "4c", 0.2247, 0.6589, 0.7325], ["O", "4c", 0.2441, 0.4848, 0.2718], ["O", "4c", 0.2487, 0.8374, 0.2701]], "relaxed_in": "r²SCAN", "starting_structure": "a calculated one from the Open Quantum Materials Database"}, "values": {"mean_charges_e": {"Li": 0.9, "Ga": 1.96, "Os": 2.28, "O": -1.31}, "mean_basin_volumes_Å3": {"Li": 2.9, "Ga": 6.9, "Os": 10.6, "O": 13.0}}, "ground_state": {"method": "r²SCAN", "program": "our DFT code", "energy_above_hull_meV_per_atom": 11, "magnetic_order": "antiferromagnetic"}, "notes_on_the_results": {"notes": ["The remaining notes are on the crystal's structure and ground state.", "A non-collinear magnetic order, of which none was calculated, is likely to be lower.", "Without a U, the gap in r²SCAN of a compound with moments on an open d shell can be several times too narrow."]}, "run_times": {"this_property": ["Our DFT code, r²SCAN single point with Bader charges (24 atoms, 192 k-points, spin-polarised): 70 s on 16 vCPUs (Intel Xeon)."]}}